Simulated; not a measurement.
{"material": "amorphous Zn₄₄Ge₃₀W₂₀In₆ oxide", "nominal_atomic_percent": {"Ge": 10.99, "In": 2.2, "O": 63.37, "W": 7.33, "Zn": 16.12}, "how_its_cells_were_made": "The learned potential PET-MAD-S 1.6 cooled 6 melts of about 99 atoms (starting temperature 2900 to 3900 K) at 64 to 86 K/ps, with its pressure corrected to DFT's, to 45% of their starting temperature, and then to 300 K in a few ps. VASP, in r²SCAN+rVV10 without spin, then relaxed each glass's atoms and volume at 0 K. Springs kept the hot anions from pairing. So fast a quench leaves more disorder than a real glass has, and the composition may really crystallise or unmix.", "cell": "Number 3 of 6. One cell's values scatter about the glass's.", "atoms_in_the_cell": {"Ge": 11, "In": 2, "O": 62, "W": 7, "Zn": 16}, "structure": {"method": "A learned potential's quench, last relaxed in r²SCAN+rVV10 by our DFT code.", "cubic_cell_side_angstrom": 10.996, "positions_angstrom": {"Ge": [[10.45, 2.11, 0.7], [8.76, 8.91, 9.37], [5.77, 1.97, 2.66], [1.92, 6.0, 0.18], [9.33, 3.34, 8.98], [0.8, 10.06, 1.09], [7.42, 1.66, 10.99], [6.13, 8.89, 7.58], [2.17, 5.19, 8.24], [5.67, 9.86, 10.5], [3.57, 0.41, 1.16]], "In": [[10.04, 1.15, 6.06], [6.42, 0.44, 5.62]], "O": [[10.12, 2.29, 7.79], [6.93, 0.11, 10.41], [10.51, 0.68, 4.06], [6.28, 2.45, 1.05], [10.85, 9.38, 2.34], [7.23, 8.6, 10.32], [10.57, 3.06, 10.23], [2.11, 10.22, 4.83], [2.97, 7.39, 10.89], [6.48, 4.58, 8.22], [3.16, 2.09, 1.05], [4.81, 3.28, 3.25], [8.78, 4.48, 3.1], [7.83, 9.65, 2.93], [9.99, 8.69, 4.76], [1.33, 0.57, 9.07], [9.76, 10.31, 9.69], [4.76, 6.02, 5.16], [3.58, 6.24, 8.34], [10.27, 5.92, 5.01], [2.65, 4.85, 3.96], [10.78, 10.49, 7.13], [2.22, 1.93, 3.69], [6.32, 7.17, 7.46], [4.22, 10.95, 10.6], [7.32, 7.33, 1.88], [2.07, 7.45, 4.28], [9.25, 7.39, 10.39], [1.11, 5.89, 9.55], [10.21, 3.11, 5.09], [1.21, 5.3, 6.85], [7.76, 9.49, 7.92], [4.34, 1.06, 5.38], [8.84, 1.46, 1.04], [7.67, 7.26, 4.59], [0.92, 9.25, 10.55], [4.9, 0.39, 2.42], [1.57, 1.59, 6.39], [3.02, 4.64, 0.43], [5.54, 9.67, 6.19], [7.61, 4.58, 5.69], [7.01, 1.39, 3.76], [9.25, 4.94, 8.43], [4.16, 6.27, 2.33], [4.67, 8.48, 3.78], [8.41, 10.9, 5.58], [0.81, 6.08, 1.45], [5.01, 9.06, 8.98], [2.36, 3.53, 8.77], [9.68, 6.98, 2.54], [0.55, 0.79, 0.8], [6.79, 1.84, 7.1], [1.79, 8.93, 8.13], [2.44, 10.22, 1.78], [4.44, 3.48, 6.69], [4.91, 2.45, 9.34], [8.53, 5.2, 0.5], [6.03, 6.23, 10.62], [7.8, 2.65, 9.59], [5.27, 8.97, 0.97], [9.99, 8.22, 8.15], [10.95, 3.28, 1.89]], "W": [[8.79, 8.1, 3.51], [2.59, 0.9, 5.1], [3.8, 6.95, 3.91], [7.68, 6.74, 0.27], [5.7, 3.04, 7.87], [9.17, 4.55, 4.8], [0.52, 10.03, 8.79]], "Zn": [[3.13, 8.08, 9.11], [0.85, 9.06, 3.95], [4.13, 4.02, 4.91], [3.35, 3.01, 10.38], [0.29, 2.28, 3.45], [3.09, 3.85, 2.25], [10.17, 5.15, 1.68], [4.66, 7.17, 0.73], [5.42, 6.07, 8.78], [1.04, 2.3, 8.21], [8.74, 0.3, 3.51], [10.33, 6.43, 8.83], [5.88, 9.56, 2.68], [9.29, 9.28, 6.52], [6.6, 6.2, 5.86], [1.24, 5.69, 5.0]]}}, "density": {"method": "The volume that VASP's r²SCAN+rVV10 gave after the learned potential's quench.", "known_error": "It was 4% from the measured density (root mean square) in 45 oxide glasses and dense films.", "g_per_cm3": 5.44}, "thermal_conductivity": {"method": "Calculated by the harmonic theory of Allen and Feldman, in r²SCAN+rVV10 without spin, by our plane-wave PAW DFT code. That relaxed the cell's atoms again at its volume, to 0.003 eV/Å, and found its force constants by perturbation theory, at 500 eV and Γ. They were interpolated to 4×4×4 wavevectors, with the long-ranged forces of the Born charges. A mode's diffusivity sums its couplings to the others by the heat flux, and we gave that sum's delta function a Gaussian's standard deviation of 1 meV, which is four spacings of the lower half of the modes. The modes have Bose–Einstein statistics, and the structure is frozen at every temperature. Anharmonicity, the long free paths of sound waves, any electrons' heat and a film's interfaces are left out.", "known_error": "It usually reads low, and it failed its check on films. For about 55 bulk oxide glasses at room temperature, it gave a median 0.8 of the measured value, and 0.65 to 1.1 for eight in ten. About a quarter of those were measured as diffusivities, which we multiplied by our own heat capacities. For 19 oxide and nitride films the median was 0.8 too, but that range was 0.5 to 1.6, and it predicted the changes between one laboratory's films no better than assuming none. In–Zn and In–Ga–Zn oxides read 0.45 to 0.75, and no oxide of Hf or Zr could be checked. Other temperatures are nearly unchecked, and the cold values can be much lower still, as Si₃N₄'s was at 100 K.", "at_300_k_w_per_m_k": 0.562, "along_x_y_and_z_at_300_k_w_per_m_k": [0.57, 0.528, 0.589], "by_temperature_w_per_m_k": {"100 K": 0.372, "150 K": 0.455, "200 K": 0.504, "250 K": 0.538, "300 K": 0.562, "400 K": 0.595, "500 K": 0.613, "600 K": 0.625}}, "dielectric_response": {"method": "Perturbation theory in r²SCAN+rVV10 by our DFT code, on a shifted 2×2×2 mesh, with the ions' part from the harmonic modes at Γ. One soft mode can dominate that part in a cell.", "known_error": "These weren't themselves checked against measurements. In 356 oxide cells both constants were a median 2% above those of a method in VASP, whose static constant erred by about 25% against measured oxides. That one was 1.6 to 1.8 times too high for five of nine films with much La or Zr, and only 0.4 to 0.6 of the four highest measured constants, those of Nb₂O₅, SrTa₂O₆, LaLuO₃ and a bismuth borate.", "electronic_dielectric_constant": 3.46, "static_dielectric_constant": 10.2, "mean_born_charges_e": {"Ge": 3.37, "In": 3.44, "O": -1.81, "W": 4.56, "Zn": 2.27}}, "run_times": ["r²SCAN+rVV10 relaxation, perturbation theory with a field and Allen–Feldman sums in our DFT code (98 atoms): 594 s on 16 vCPUs (AMD EPYC)."]}